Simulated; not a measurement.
{"formula": "Y2Ga4Al3", "space_group": "Cmce", "property": "Bader charges", "method": {"name": "r²SCAN, with Bader's analysis of the density", "program": "our DFT code", "known_error": "In our tests on over 100 crystals, our DFT code's and VASP's mean charges of an element differed by 0.01 e in the median, and by about 0.3 e at most, in perchlorates, where our DFT code's match a calculation with all the electrons."}, "notes": ["Sites are numbered by element in the order of the structure's list, and are given only where an element's atoms differ by 0.05 e or more.", "A Bader charge is not an oxidation state: in a salt it's usually smaller, and in an alloy it also counts how the atoms share the space.", "Our own script averages the atoms' charges, and gives any maximum of the density on a bond between two like atoms of a non-metal or metalloid to those atoms.", "Electrons between the atoms, as in an electride, count as an atom's unless the density has a maximum there."], "values": {"mean_charges_e": {"Y": 1.55, "Ga": -1.42, "Al": 0.85}, "charges_of_unlike_sites_e": {"Ga1": -1.47, "Ga2": -1.36, "Al1": 1.24, "Al2": 0.66}, "mean_basin_volumes_Å3": {"Y": 16.5, "Ga": 24.8, "Al": 12.9}}, "structure": {"cell": {"a": 5.752, "b": 15.275, "c": 7.771}, "sites": [["Y", "8f", 0, 0.112, 0.4117], ["Ga", "8e", 0.25, 0.4478, 0.25], ["Ga", "8f", 0, 0.181, 0.0372], ["Al", "4a", 0, 0, 0], ["Al", "8e", 0.25, 0.2804, 0.25]], "relaxed_in": "r²SCAN", "starting_structure": "a calculated one from the Alexandria database"}, "ground_state": {"method": "r²SCAN", "program": "our DFT code", "energy_above_hull_meV_per_atom": 26, "magnetic_order": "none"}, "run_times": {"this_property": ["Our DFT code, r²SCAN single point with Bader charges (18 atoms, 300 k-points): 27 s on 16 vCPUs (AMD EPYC)."]}}